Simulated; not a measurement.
{"formula": "C15H20N2O2", "space_group": "C2", "property": "Bader charges", "method": {"name": "r²SCAN+rVV10, with Bader's analysis of the density", "program": "our DFT code", "known_error": "In our tests on over 100 crystals, our DFT code's and VASP's mean charges of an element differed by 0.01 e in the median, and by about 0.3 e at most, in perchlorates, where our DFT code's match a calculation with all the electrons."}, "notes": ["Sites are numbered by element in the order of the structure's list, and are given only where an element's atoms differ by 0.05 e or more.", "A Bader charge is not an oxidation state: in a salt it's usually smaller, and in an alloy it also counts how the atoms share the space.", "Our own script averages the atoms' charges, and gives any maximum of the density on a bond between two like atoms of a non-metal or metalloid to those atoms.", "The remaining notes are on the crystal's structure and ground state.", "In a crystal of molecules, the gap in r²SCAN+rVV10 was typically 35 to 45% narrower than by G₀W₀ in our tests."], "values": {"mean_charges_e": {"C": 0.13, "H": 0.15, "O": -1.25, "N": -1.24}, "charges_of_unlike_sites_e": {"C1": -0.01, "C2": -0.01, "C3": 0.02, "C4": 1.32, "C5": -0.05, "C6": 0.46, "C7": 0.43, "C8": -0.01, "C9": 0.04, "C10": -0.05, "C11": 0.03, "C12": -0.09, "C13": -0.06, "C14": -0.01, "C15": -0.06, "H1": 0.02, "H2": 0.02, "H3": 0.53, "H4": 0.42, "H5": 0.03, "H6": 0.62, "H7": -0.01, "H8": 0.58, "H9": 0.05, "H10": 0.35, "H11": 0.01, "H12": 0.07, "H13": 0.02, "H14": 0.01, "H15": 0.01, "H16": 0.06, "H17": 0.06, "H18": 0.04, "H19": 0.09, "H20": 0.03, "N1": -1.11, "N2": -1.37}, "mean_basin_volumes_Å3": {"C": 9.3, "H": 5.9, "O": 18.4, "N": 14.4}}, "structure": {"cell": {"a": 14.192, "b": 11.863, "c": 8.654, "beta": 113.62}, "sites": [["C", "4c", 0.0851, 0, 0.2336], ["C", "4c", 0.0937, 0.7966, 0.3305], ["C", "4c", 0.1172, 0.2909, 0.4627], ["C", "4c", 0.1504, 0.308, 0.057], ["C", "4c", 0.146, 0.8935, 0.2859], ["C", "4c", 0.1707, 0.2785, 0.3461], ["C", "4c", 0.1668, 0.6993, 0.4271], ["C", "4c", 0.1738, 0.0469, 0.7928], ["C", "4c", 0.1943, 0.2789, 0.6475], ["C", "4c", 0.1922, 0.7329, 0.7341], ["C", "4c", 0.2308, 0.7376, 0.6076], ["C", "4c", 0.2406, 0.6773, 0.343], ["C", "4c", 0.2582, 0.3841, 0.7046], ["C", "4c", 0.2486, 0.7663, 0.8971], ["C", "4c", 0.251, 0.577, 0.2815], ["H", "4c", 0.0074, 0.9836, 0.1394], ["H", "4c", 0.0341, 0.7617, 0.215], ["H", "4c", 0.0396, 0.3338, 0.1497], ["H", "4c", 0.0497, 0.5882, 0.3149], ["H", "4c", 0.0571, 0.2262, 0.4318], ["H", "4c", 0.0826, 0.4907, 0.905], ["H", "4c", 0.0529, 0.8269, 0.4071], ["H", "4c", 0.0958, 0.5954, 1.0163], ["H", "4c", 0.0791, 0.3732, 0.4417], ["H", "4c", 0.0783, 0.6051, 0.5163], ["H", "4c", 0.0763, 0.0384, 0.3423], ["H", "4c", 0.1152, 0.7016, 0.7059], ["H", "4c", 0.1224, 0.061, 0.1822], ["H", "4c", 0.1257, 0.1175, 0.7971], ["H", "4c", 0.1233, 0.979, 0.7195], ["H", "4c", 0.1502, 0.2687, 0.7247], ["H", "4c", 0.2031, 0.5089, 0.2936], ["H", "4c", 0.2212, 0.4561, 0.7348], ["H", "4c", 0.2174, 0.7626, 0.9924], ["H", "4c", 0.2128, 0.0143, 0.9214], ["O", "4c", 0.0726, 0.5726, 0.8997], ["O", "4c", 0.0917, 0.3433, 0.9119], ["N", "4c", 0.1092, 0.5976, 0.4297], ["N", "4c", 0.1159, 0.3102, 0.1841]], "relaxed_in": "r²SCAN+rVV10", "starting_structure": "a measured one from the Crystallography Open Database"}, "ground_state": {"method": "r²SCAN+rVV10", "program": "our DFT code", "energy_above_hull_meV_per_atom": 146, "magnetic_order": "none"}, "notes_on_the_results": {"notes": ["The basins leave out 3% of the cell, where the density is under 0.001 electrons per bohr³.", "The remaining notes are on the crystal's structure and ground state.", "Its volume ends 6% smaller than in the measured structure from which it began. The calculation leaves out thermal and zero-point expansion."]}, "run_times": {"this_property": ["Our DFT code, r²SCAN+rVV10 single point with Bader charges (78 atoms, 75 k-points): 54 s on 16 vCPUs (AMD EPYC)."]}}